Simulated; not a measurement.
{"formula": "K3BiPu2Se6", "space_group": "C2/m", "property": "effective masses", "method": {"name": "r²SCAN+rVV10 without spin–orbit coupling or phonons, as the bare bands' conductivity masses, averaged over each edge's carriers at 300 K", "program": "The DFT code and BoltzTraP2 26.3.1"}, "notes": ["A carrier's mass is the harmonic mean over directions.", "The distance to the next band is the least at one k-point, among the states within 0.1 eV of the edge.", "The masses are averaged over magnetic domains.", "The moments are held in their order, which a real crystal may have lost at 300 K. Another order, even of nearly the same energy, can halve or double a heavy mass.", "Values are capped at 50 mₑ. A heavier mass is only rough, and the interpolation's noise can make it far too light.", "The magnetic cell is 4 times as large as the crystal's primitive cell. That folds the bands, so the next band can be the same one, brought from another wavevector.", "In reality an actinide's 5f bands are much changed by spin–orbit coupling and by correlation, which are left out, so the figures for any edge that is made of them are only a rough guide.", "The remaining notes are on the crystal's structure and ground state.", "A partly filled 5f shell has several states in r²SCAN, and a calculation can end in one that is up to 0.1 eV per atom above the lowest, with another gap and another ranking of the magnetic orders.", "r²SCAN puts the filled 5f levels of plutonium too high and the empty ones too low, so the real gap may be much wider than r²SCAN's. The ground state leaves out spin–orbit coupling, which may narrow or close its gap.", "r²SCAN+rVV10 can choose the wrong magnetic order, or give one to a crystal that really has none."], "caution": "Some of these results are doubtful; see the notes after them.", "structure": {"cell": {"a": 7.437, "b": 12.872, "c": 7.928, "beta": 108.23}, "sites": [["K", "2a", 0, 0, 0], ["K", "4g", 0, 0.335, 0], ["Bi", "2d", 0, 0.5, 0.5], ["Pu", "4h", 0, 0.1669, 0.5], ["Se", "4i", 0.2354, 0, 0.7117], ["Se", "8j", 0.2383, 0.3323, 0.7123]], "relaxed_in": "r²SCAN+rVV10", "starting_structure": "a calculated one from the Alexandria database"}, "values": {"electron_mass_mₑ": "over 50", "electron_masses_by_direction_mₑ": {"along b": "over 50", "along a": "over 50", "normal to the ab plane": "over 50"}, "electron_density_of_states_mass_mₑ": 17, "effective_density_of_conduction_states_at_300_K_per_cm3": 1.8e+21, "distance_to_the_next_conduction_band_of_its_spin_eV": 0.0, "hole_mass_mₑ": "over 50", "hole_masses_by_direction_mₑ": {"along a": "over 50", "along b": "over 50", "normal to the ab plane": "over 50"}, "hole_density_of_states_mass_mₑ": 20, "effective_density_of_valence_states_at_300_K_per_cm3": 2.2e+21, "distance_to_the_next_valence_band_of_its_spin_eV": 0.0}, "ground_state": {"method": "r²SCAN+rVV10", "program": "dft", "energy_above_hull_meV_per_atom": 0, "magnetic_order": "antiferromagnetic"}, "notes_on_the_results": {"notes": ["Electrons: 110 mₑ along b, 130 along a and 790 normal to the ab plane, with a harmonic mean of 160. Their density-of-states mass, with all bands and valleys, is 17.4 mₑ. At the edge's own wavevector, the next band of its spin lies 0.01 eV higher. Among the states within 0.1 eV of the edge, that vertical distance falls to zero.", "Holes: 79 mₑ along a, 230 along b and 3200 normal to the ab plane, with a harmonic mean of 170. Their density-of-states mass, with all bands and valleys, is 19.8 mₑ. At the edge's own wavevector, the next band of its spin lies 0.03 eV lower. Among the states within 0.1 eV of the edge, that vertical distance falls to zero.", "The gap of these bands, 0.89 eV, is well under HSE06's, 2.68, so their edges may be other states than the real ones, or have other shapes.", "The interpolation failed our checks on a uniform k-mesh of 48 points, so these masses are from one of 112, with any finer points near the band edges.", "The remaining notes are on the crystal's structure and ground state.", "The ground state's moments on plutonium are the spins alone, without the orbital moments that spin–orbit coupling brings. The real moments on plutonium, and their order, may be quite different, or they may vanish.", "In its magnetic order, a distortion shifts atoms by up to 0.02 Å, which is averaged out in the structure that is given."], "on_the_method": {"known_error": "We have no test on magnets or on bands as narrow as its electrons' and holes', whose masses depend strongly on the functional, and whose real carriers often hop as small polarons."}}, "run_times": {"this_property": ["r²SCAN+rVV10 single point with band energies, 14 runs (48 atoms, 48 k-points, spin-polarised): from 29 min (bands at 1 k-point) to 2.0 h (bands at 152 k-points) on 16 vCPUs, summing to 18 h.", "BoltzTraP2, band interpolation and Boltzmann transport, 2 runs (48 atoms, 44 bands): 4 s (26 irreducible k-points) and 5 s (331 irreducible k-points) on 4 vCPUs.", "Together these used 283 vCPU-hours."]}}